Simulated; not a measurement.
{"formula": "ZrO2", "space_group": "Pbca", "property": "refractive index and optical absorption", "method": {"name": "r²SCAN by independent particles, moved to HSE06's gap, without excitons, local fields, phonons or spin–orbit coupling", "program": "dft", "known_error": "In our tests on 54 crystals with direct gaps over 1.2 eV, it missed the refractive index measured below the gap by 3% on average, while Abbe numbers were about a quarter too high, and absorption near the edge was often only half the measured."}, "notes": ["The remaining notes are on the crystal's structure and ground state.", "A crystal with this formula and space group has been made, but this one began from another, predicted structure, and needn't have the same arrangement of atoms.", "The gap in r²SCAN is typically 20 to 30% too narrow, by our tests."], "structure": {"cell": {"a": 5.206, "b": 5.327, "c": 10.224}, "sites": [["Zr", "8c", 0.0413, 0.1583, 0.1381], ["O", "8c", 0.1721, 0.6636, 0.5322], ["O", "8c", 0.2481, 0.5877, 0.7751]], "relaxed_in": "r²SCAN", "starting_structure": "a calculated one from the Alexandria database"}, "values": {"refractive_index_at_long_wavelengths": 2.12, "electronic_permittivity": 4.49, "refractive_index_at_589_nm": 2.16, "refractive_index_at_589_nm_by_polarisation": {"along a": 2.17, "along b": 2.12, "along c": 2.19}, "birefringence_at_long_wavelengths": 0.069, "birefringence_at_589_nm": 0.075, "abbe_number": 39, "onset_of_direct_absorption_at_1_per_μm_eV": 5.25, "onset_above_band_gap_eV": 0.08, "onset_of_direct_absorption_at_10_per_μm_eV": 5.97, "direct_absorption_at_589_nm_per_μm": 0, "efficiency_of_an_ideal_solar_cell_0.5_μm_thick_by_direct_absorption_percent": 0.0}, "measured": ["Measured on ZrO2 (phase not stated): electronic permittivity 4.8 (refractive index squared).", "Measured on ZrO2 (tetragonal, P42/nmc): electronic permittivity 4.9 (orientation average).", "Measured on ZrO2 (phase not stated): electronic permittivity 4.8 (from refractive index squared).", "Measured on ZrO2 (phase not stated): refractive index 2.1 (at 633 nm).", "Measured on ZrO2 (phase not stated): refractive index 2.13.", "Measured on ZrO2 (phase not stated): refractive index 2.05 (at 525 nm, approximate, for 500-550 nm).", "Measured on ZrO2 (phase not stated): refractive index 2.05.", "Measured on ZrO2 (phase not stated): refractive index 2.2 (at 633 nm).", "Measured on ZrO2 (phase not stated): refractive index 2.19.", "Measured on ZrO2 (baddeleyite, P21/c): size of the birefringence 0.07 (greatest minus least index).", "Measured on ZrO2 (baddeleyite, P21/c): size of the birefringence 0.07 (single crystal, at 589 nm)."], "ground_state": {"method": "r²SCAN", "program": "dft", "energy_above_hull_meV_per_atom": 9, "magnetic_order": "none"}, "notes_on_the_results": {"notes": ["Every transition is moved up by 1.06 eV, which makes the least direct gap 5.17 eV, as in HSE06. That is also its band gap.", "The transition across r²SCAN's least direct gap, at Γ, is forbidden or nearly so: its Kane energy 2|p|²/m is under 0.01 eV. The first transition at that point whose mean Kane energy is 1 eV or more lies 1.07 eV higher.", "Some polarisation reaches 1 per μm at 5.22 eV, and at 5.68 eV all of them do, a spread of 0.47 eV. By axis, it is first reached at 5.22 eV along a, 5.62 eV along b and 5.68 eV along c.", "Up to 12 eV, the mean ε₂, smoothed, has peaks of 4.8 at 6.7 eV and 8.9 at 10.5 eV.", "The onsets share the error of HSE06's gap. In our tests on crystals other than halides to which it gave 4 to 6 eV, HSE06 missed 14 measured band gaps by 0.4 eV on average, nearly always too narrow, and 28 edges of absorption by as much, either way.", "The remaining notes are on the crystal's structure and ground state.", "The crystal lies 9 meV per atom above another structure of this formula, a measured one (COD 2300296) in space group P2_1/c."]}, "run_times": {"this_property": ["HSE06 single point with band energies (24 atoms, 18 k-points, bands at 6 k-points): 26 s on 16 vCPUs (AMD EPYC).", "r²SCAN single point with independent-particle optics, 2 runs (24 atoms, 64 k-points): 25 s (1 k-point for the optics, 79 empty bands) and 10 min (105 empty bands) on 4 vCPUs (AMD EPYC).", "Together these used 49 vCPU-minutes."]}}